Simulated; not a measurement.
{"formula": "La2Ir3Al5", "space_group": "Ibam", "property": "optical response and colour of a metal", "method": {"name": "r²SCAN", "program": "dft", "known_error": "In our tests on 21 metals, its reflectance near 633 nm missed the measured one by 4 percentage points in the median, but by 19 to 28 in copper, TiN and AuAl₂, and in an earlier test by 38 in VN."}, "notes": ["The spectrum is that of independent particles, without local fields or spin–orbit coupling. The free electrons' damping isn't calculated, but taken as 0.1 eV. The transitions between bands are smeared by 0.1 eV, and their lifetimes, which would smooth peaks and dips, are left out.", "A reflectance is a flat surface's at normal incidence, and the colour is that of its mirror reflection in daylight. They and ε are means over polarisations. The film is free-standing and has that mean ε, and the sunlight is AM1.5G. The sphere is far smaller than the wavelength, and a value for a range is a mean over photon energy.", "r²SCAN misplaces the f levels of La, so the transitions from or to them are unreliable.", "The lowest plasmon is taken as the first energy at which ε₁ rises through zero with an ε₂ under 2, or under 5 if that zero is sharp. The strongest peak of energy loss can lie far higher. Over 8 eV ε₁ often grazes zero, so the plasmon can be many eV wide, and another zero could have counted. Its energy hasn't been tested against measurement."], "structure": {"cell": {"a": 10.325, "b": 12.699, "c": 5.83}, "sites": [["La", "8j", 0.2257, 0.3603, 0], ["Ir", "4a", 0, 0, 0.25], ["Ir", "8j", 0.1021, 0.644, 0], ["Al", "4b", 0.5, 0, 0.25], ["Al", "8g", 0, 0.211, 0.25], ["Al", "8j", 0.163, 0.0891, 0]], "relaxed_in": "r²SCAN", "starting_structure": "a calculated one from the Alexandria database"}, "values": {"unscreened_plasma_energy_of_free_electrons_eV": 2.43, "least_unscreened_plasma_energy_over_polarisations_eV": 2.1, "polarisation_of_plasmon_and_onset": "along c", "lowest_plasmon_eV": 15.15, "interband_onset_eV": null, "reflectance_percent": {"450 nm": 44, "550 nm": 43, "633 nm": 47, "650 nm": 47}, "permittivity_at_633_nm": {"ε1": 2.8, "ε2": 16}, "interband_ε2": {"0.5 eV": 54, "0.75 eV": 38, "1 eV": 31, "1.25 eV": 25, "1.5 eV": 21, "2 eV": 16, "3 eV": 14, "5 eV": 10}, "colour_CIELAB": {"L*": 72, "a*": 3, "b*": 1, "C*": 3}, "sunlight_absorbed_by_an_opaque_piece_percent": 48, "daylight_through_a_10_nm_film_percent": 32, "width_of_hyperbolic_range_eV": 0.0, "absorption_of_a_small_sphere_in_water_um2_per_um3": {"400 to 700 nm": 15, "700 to 1350 nm": 6.2}, "mean_interband_ε2_from_800_to_2500_nm": 32}, "ground_state": {"method": "r²SCAN", "program": "dft", "energy_above_hull_meV_per_atom": 32, "magnetic_order": "none"}, "notes_on_the_results": {"notes": ["The free electrons' plasma energy is 2.43 eV (2.1 along a, 2.5 along b and 2.7 along c). The plasmon is given for light polarised along c, where the crystal conducts best. That polarisation's ε₁ first rises through zero at 0.81 eV, but with an ε₂ of 27 that is too damped to count as a plasmon. The lowest zero that is sharp, or has little loss, is the plasmon at 15.15 eV.", "For light polarised along c, the ε₂ of the transitions between bands is already over 1 at 0.3 eV, the lowest energy that is looked at, so no onset is given. A clear window, in which it stays under 1 just above the plasmon, is looked for only where the plasmon lies under 5 eV.", "At 633 nm, depending on the polarisation, it reflects 42% along a, 47% along b and 51% along c, a contrast of 9 points.", "The absorption of a small sphere of it in water has no strong, clear peak between 0.5 and 5 eV, but rises to 47 μm² per μm³ by 5 eV. The sphere's plasmon needs ε₁ near −3.5 and a small ε₂.", "From 0.72 eV to 1.84 eV, ε₁ is negative for one polarisation and positive for another, and that is the widest of several such stretches. But to count as hyperbolic it has to be larger in size than ε₂ in both, and no such range is 0.05 eV wide. Within that stretch it comes nearest at 1.72 eV, where ε is −3.9 + 14i along a, 3.1 + 16i along b and 4.7 + 20i along c."]}, "run_times": {"this_property": ["r²SCAN single point with independent-particle optics (20 atoms, 192 k-points, 96-point k-mesh for the optics, 278 bands, k·p interpolation between the k-points): 1.7 min on 16 vCPUs (AMD EPYC)."]}}